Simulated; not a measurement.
{"title": "Selective deposition: Ru(tmm)(CO)₃ [tricarbonyl(trimethylenemethane)ruthenium] on a layer of the inhibitor BuSH [butanethiol] on hydroxylated monoclinic ZrO₂(-111), with 4.5 bridging OH per nm²", "layer": {"each_molecule_binds_by": "BuSH + OH* → C₄H₉S* + H₂O", "molecules_in_the_full_cell": 4, "molecules_per_nm2": 3.0, "note": "The layer is taken as given here, whether or not it would form and last at a process's temperature."}, "notation": "A star marks what is bound to the surface, and an inhibitor's group is written as its formula in square brackets.", "series": [{"series": "Selective deposition: Ru(tmm)(CO)₃ [tricarbonyl(trimethylenemethane)ruthenium] on a layer of BuSH [butanethiol] on each surface", "what_changes": "the surface"}, {"series": "Selective deposition: each precursor on a layer of BuSH [butanethiol] on hydroxylated monoclinic ZrO₂(-111), with 4.5 bridging OH per nm²", "what_changes": "the precursor"}, {"series": "Selective deposition: Ru(tmm)(CO)₃ [tricarbonyl(trimethylenemethane)ruthenium] on a layer of each inhibitor on hydroxylated monoclinic ZrO₂(-111), with 4.5 bridging OH per nm²", "what_changes": "the inhibitor"}], "method": {"slab": "The slab was cut from the bulk crystal, with 3 trilayers, of which the lowest is held. Water was split on it, at places that were sought with the learned potential PET-MAD and ranked in r²SCAN+rVV10. Its back has the same ending, which is held too. Learned potentials proposed the layer's packing. For this record DFT relaxed all but the 45 held atoms of the slab's 174 (Zr₃₆C₁₆H₄₄S₄O₇₄), in a periodic cell of 11.97 by 12.18 Å at 114° (1.33 nm²) that is 32.5 Å high. Those atoms and that height are the full layer's.", "dft": "Plane-wave PAW DFT, with a cutoff of 540 eV (around which the plane waves fade out), the Γ point alone, Gaussian smearing of 0.01 eV and a dipole correction. Each gas is one molecule in a box, at the same cutoff. Structures were converged on r²SCAN+rVV10's own forces, to 0.05 eV/Å, or at worst 0.1, unless a doubt says otherwise, by our optimiser, in which a learned potential only chooses the next point. Each energy is then a single point with a search for lower electronic states, magnetic ones included. The values in HSE06-D3(BJ), optB88-vdW, rev-vdW-DF2 and ωB97M-V are such single points on r²SCAN+rVV10's structures, and not those methods' own minima or saddles.", "search": "The structures were proposed by the potential PET-MAD (PET-MAD-S 1.6, learned from r²SCAN without spin), with D3(BJ) added. For binding, the whole precursor was dropped on the layer from up to 30 starts, and the lowest were briefly annealed with the layer. A reaction's own start counts as bound too, unless the potential's way in to it has a hump that would hinder it. A lower start behind such a hump is noted, or listed as a reaction if it binds by over 1.8 eV. Each search's energies count from the lowest, in DFT, of a few forms of the layer alone, among them any lower one that it had itself made. These reactions were searched, unless a note says otherwise: the sort that is fastest on the clean face and up to two others, at the roomiest places that the layer leaves, and the likeliest of a few sorts of attack on the inhibitor. For each, the precursor was lowered into the layer from up to 30 starts, held with its bonds half made, and annealed. The lowest structures were climbed to saddles, or scanned along those bonds. Where the top was low, the precursor was also drawn back out by stages, to look for a higher point on its way in. DFT then converged the best path's top and its products, but didn't follow the path between them. A saddle has a negative curvature in DFT along the reacting bonds, and may have soft unstable motions besides. Where none was reached, the top is a structure that springs held, without the springs' energy, which can lie above or below the true saddle. Where the way in has a top too, the values are for the one whose free energy at 500 K is estimated to be higher, and each rate takes whichever is higher by its own method and temperature. A second learned potential also annealed some of the best structures, and its structure is used where DFT found that clearly lower. A lower pose or path, or another reaction altogether, may exist.", "warnings": "The optimiser's points go through the program's interface for dynamics, which can warn of a trajectory's energy whenever the search jumps to an unrelated structure. A real change of electronic state at a given structure shows against its single point, and is then listed as a doubt.", "states": "All of these are r²SCAN+rVV10's, unless a key names another method. An atom's number is its place in the cell, and a bonded neighbour is any atom within about 1.3 times the sum of the covalent radii, which at a saddle can be a mere contact. Energies count from the surface before the step, with any arriving gas far away. A slab's gap and edges are those of the whole thin slab at its k-points, surface states and underside included, so they aren't the material's own. The dipole is the whole cell's, and is positive where its positive end is on top. The room above a site is the mean distance to the inhibitors' nearest heavy atom from points 1.5, 3 and 4.5 Å above it, each counted up to 6 Å. Positions are those of the precursor and the atoms that hold it, with the vacuum along +z.", "rates": "Rates are by transition-state theory, from each named method's energies on r²SCAN+rVV10's structures, with a value for each temperature. The spread is the range of the methods' logarithms. rev-vdW-DF2 and optB88-vdW are close kin, so their agreement shows little. Gases are ideal, with their translation, rigid rotation, symmetry number and spin. Calculated vibrations are r²SCAN+rVV10's harmonic ones, of the whole molecule and of the surface's light atoms that it engages. A small imaginary one counts as real, and any under 50 cm⁻¹ is raised to that. Estimated vibrations come from a rule of ours, which turns a gas's rigid motions into soft vibrations and is fitted to calculated ones, so their prefactors are only typical ones. On 919 calculated states, most of them outside that fit, it misses the free energy's thermal part by 12% on average (about 13-fold in a rate at 280 °C), and by far more with bulky ligands, so it's shifted to match a like calculated state where there is one. For a bulky precursor that is bonded or reacting on an insulator's layer, that shift instead comes from fits of ours to how tightly its structure is held, made on about 4,000 calculated states. With each face left out in turn, they miss those states' thermal part by 5% on average (about threefold in a rate at 250 °C). They're less sure in the most crowded states, and at a top that is no saddle. Every site is taken to cover 0.2 nm², to match the calculated one, to ignore its neighbours and to trap each molecule that strikes it while it's empty. Desorption follows from that by detailed balance. “At once” marks a constant over kT/h, about 10¹³ s⁻¹, where this theory fails and no spread is given. A reaction's rate is how fast an unreacted site is converted for good, if that were its only reaction. A product can fall back until its by-product leaves, or until a further step uses it up, which is assumed to take a second. Only the time that a site spends unreacted is counted, so a rate can exceed that step's. The rate includes the wait for a molecule, so it can't exceed the collisions, and methods that all reach that limit may still differ on the barrier. Tunnelling, other conformers and a weakly bound molecule's free gliding are left out, so the spread isn't the whole error. These are single steps on an ideal face, and not rates of growth."}, "known_errors": ["This method's transition states missed our check against measurements: r²SCAN+rVV10 put 18 of 19, mostly of small molecules on silicon and metals, lower against the gas than experiments do, and was off by 0.38 eV on average (76% of their mean size, or 3.7 decades in a rate at 250 °C), and rev-vdW-DF2 by 0.30 eV (59%). A second check judged r²SCAN+rVV10's mean errors by pass marks that we fixed beforehand. Its measurements are mostly of small molecules, and its desorptions mostly of weakly bound ones, near 200 K. The 55 free-energy barriers to desorption from metals were 22% off, mostly too high, which passes, but is no better than guessing one value for all (rev-vdW-DF2 was 30% off, mostly too low, and misses). Without Au and Ag r²SCAN+rVV10's error is 32%, which would miss. The 31 on bare oxides and graphite were 18% off, which passes (rev-vdW-DF2 was 29% off, and misses). The 20 prefactors of desorption were 1.5 decades off, mostly too high, which only just passes, but is no better than guessing one value for all. The 16 free-energy barriers to a first reaction on metals were 26% off, mostly too low, which misses (rev-vdW-DF2 was 26% off, mostly too low, and misses). The 14 free-energy barriers to a layer's decomposition on metals were 51% off, mostly too high, which misses, and is no better than guessing one value for all (rev-vdW-DF2 was 50% off, and misses). The worst was four times too high, in a perfect layer that left its fragments no free site, and 3 more layers gave no value. The 10 chances that a precursor reacts at a collision were 4.2 decades off, too high in 8, which misses, and is no better than guessing one value for all (rev-vdW-DF2 was 4.0 decades off, too high in 8, and misses). About half of those references are our estimates from the dose that saturates a face, whereas the calculation is for its best site. The 12 chances that H₂ or CH₄ reacts at a collision with a metal were 1.6 decades off, too high in 12, which passes (rev-vdW-DF2 was 1.0 decades off, too high in 10, and passes). The 43 full layers' densities were 27% off, which misses. On metals the outcome was right for 42 of 43 molecules that react on heating, and 18 of 27 that leave whole, which misses. Another 5 of its slowest cases hadn't ended. No rate was checked for a precursor of Mo, Ru or Hf, on a native oxide, or for any precursor on a layer.", "The layer is one packing in a small periodic cell, on an ideal slab, and a missing molecule repeats in every cell. A real layer has a range of gaps, and boundaries and dirt, and can spread aside to make room. A co-reactant can also change it, as by hydrolysing a silane's remaining ligands. So these numbers don't say whether a real film grows. No barrier in a layer has been checked against a measurement.", "Forty cases on layers were searched again, from another seed and with twice the effort. In r²SCAN+rVV10, 76 bound states moved by 0.06 eV on average (5% of the binding), and three were lower by 0.2 to 0.9 eV. 126 reactions' tops moved by 0.15 eV (13% of their mean distance from the gas's level): 12 were lower by 0.2 to 1.3 eV, and 14 higher by 0.2 to 1.0. So the fastest rate at 250 °C moved over a hundredfold on 17 of 75 faces. Both searches share their potentials and their rules for sites, and can miss the same path.", "Outside the rates, energies are electronic ones, extrapolated to no smearing, with no zero-point, thermal or entropy terms and no spin–orbit coupling. They hold for this slab and coverage, and the slab's size wasn't varied for this case.", "These are calculated steps on ideal slabs, and no forecast of whether or where a film grows, even where the methods agree. A rule that we built on such steps called 22 of 50 published cases of selective deposition rightly (44%), where always saying “no selectivity” gets 25."], "on_the_full_layer": {"the_layer_alone": {"room_above_the_roomiest_site_Å": 3.0, "gap_eV": {"r²SCAN+rVV10": 3.17, "HSE06-D3(BJ)": 3.98}, "band_edges_from_the_vacuum_eV": {"r²SCAN+rVV10": {"highest_filled": -5.61, "lowest_empty": -2.44}, "HSE06-D3(BJ)": {"highest_filled": -6.06, "lowest_empty": -2.08}}, "dipole_e_Å": -0.24}, "binding": {"value": {"quantity": "adsorption energy of the whole precursor, which is negative where it binds", "eV": {"r²SCAN+rVV10": -0.83, "HSE06-D3(BJ)": -0.9, "optB88-vdW": -0.95, "rev-vdW-DF2": -0.63, "ωB97M-V": -1.01}, "agreement": "The slab's 5 methods with dispersion agree on the sign, and span 0.38 eV, or 46% of r²SCAN+rVV10's value."}, "held_by": "no bond or hydrogen bond, going by distances", "shortest_distances_Å": {"its O to the face's Zr": 2.81}, "height_of_its_Ru_above_the_undisturbed_layer's_highest_heavy_atom_Å": -1.8, "bader_charge_of_the_bound_molecule_e": -0.05, "changes_among_the_surface's_own_bonds": "Zr104–S151 formed"}, "reactions": [{"sort": "addition of the face's O–H to its tmm ligand and its Ru", "equation": "O–H* + Ru(tmm)(CO)₃ → O–Ru(CO)₃(tmm·H)*"}, {"sort": "loss of its CO to the gas", "equation": "Ru(tmm)(CO)₃ → Ru(tmm)(CO)₂* + CO"}, {"sort": "an attack at a lone pair of the inhibitor's S", "equation": "[C₄H₉S]* + Ru(tmm)(CO)₃ → [C₄H₉S]Ru(tmm)(CO)₂* + CO", "outcome": "DFT converged a saddle. On the way in between the inhibitors, the potential found no hump that lay above both its own top of the reaction and a level 1.1 eV under the gas.", "doubts": ["Some of these results are doubtful; see the notes after them."], "values": [{"quantity": "energy of the saddle, from the layer and the gas apart", "eV": {"r²SCAN+rVV10": 0.94, "HSE06-D3(BJ)": 0.98, "optB88-vdW": 0.73, "rev-vdW-DF2": 1.1, "ωB97M-V": 0.84}, "agreement": "The slab's 5 methods with dispersion agree on the sign, and span 0.37 eV, or 39% of r²SCAN+rVV10's value."}, {"quantity": "barrier, from the bound precursor to the saddle", "eV": {"r²SCAN+rVV10": 1.77, "HSE06-D3(BJ)": 1.88, "optB88-vdW": 1.68, "rev-vdW-DF2": 1.73, "ωB97M-V": 1.85}, "agreement": "The slab's 5 methods with dispersion span 0.20 eV, or 11% of r²SCAN+rVV10's value."}, {"quantity": "reaction energy with all the products on the surface, from the layer and the gas apart", "eV": {"r²SCAN+rVV10": 0.19, "HSE06-D3(BJ)": 0.11, "optB88-vdW": 0.05, "rev-vdW-DF2": 0.43, "ωB97M-V": -0.17}, "agreement": "The slab's 5 methods with dispersion disagree on the sign, and span 0.60 eV, or 316% of r²SCAN+rVV10's value."}, {"quantity": "reaction energy with its last product in the gas, from the layer and the gas apart", "eV": {"r²SCAN+rVV10": 0.37, "HSE06-D3(BJ)": 0.22, "optB88-vdW": 0.22, "rev-vdW-DF2": 0.51, "ωB97M-V": 0.01}, "agreement": "The slab's 5 methods with dispersion agree on the sign, and span 0.50 eV, or 135% of r²SCAN+rVV10's value."}], "states": [{"state": "the reaction's top", "energy_eV": 0.94, "lengths_Å": {"Ru175–S151": 3.05, "Ru175–C186": 2.49}, "height_of_its_Ru_above_the_undisturbed_layer's_highest_heavy_atom_Å": -1.7, "bonded_neighbours_Å": {"S151": "C150 1.82, Zr99 2.60", "Ru175": "C190 1.87, C188 1.89, C177 2.07, C179 2.14, C178 2.26, C176 2.30, C186 2.49", "C186": "O187 1.16, Ru175 2.49"}, "bader_charges_e": {"S151": -0.48, "Ru175": 0.88, "C186": 1.07}, "gap_eV": {"r²SCAN+rVV10": 2.18, "HSE06-D3(BJ)": 3.0}, "dipole_e_Å": -0.33}, {"state": "the products on the surface", "energy_eV": 0.19, "lengths_Å": {"Ru175–S151": 2.48, "Ru175–C186": 3.52}, "height_of_its_Ru_above_the_undisturbed_layer's_highest_heavy_atom_Å": -2.1, "bonded_neighbours_Å": {"S151": "C150 1.83, Ru175 2.48, Zr99 2.70", "Ru175": "C188 1.88, C190 1.88, C177 2.07, C179 2.20, C176 2.26, C178 2.26, S151 2.48", "C186": "O187 1.14"}, "bader_charges_e": {"S151": -0.51, "Ru175": 0.84, "C186": 1.19}, "gap_eV": {"r²SCAN+rVV10": 2.58, "HSE06-D3(BJ)": 3.4}, "dipole_e_Å": -0.54}, {"state": "the surface without what leaves", "energy_eV": 0.37, "lengths_Å": {"Ru175–S151": 2.47}, "height_of_its_Ru_above_the_undisturbed_layer's_highest_heavy_atom_Å": -2.2, "bonded_neighbours_Å": {"S151": "C150 1.84, Ru175 2.47, Zr99 2.68", "Ru175": "C188 1.87, C190 1.88, C177 2.07, C179 2.20, C176 2.24, C178 2.27, S151 2.47"}, "bader_charges_e": {"S151": -0.53, "Ru175": 0.85}, "gap_eV": {"r²SCAN+rVV10": 2.49, "HSE06-D3(BJ)": 3.32}, "dipole_e_Å": -0.58}], "positions_Å": {"the reaction's top": "Zr99 2.04 5.75 14.32; Zr104 5.08 7.26 14.75; C150 0.08 6.59 17.21; S151 1.83 6.18 16.87; Ru175 3.30 5.02 19.28; C176 5.53 5.35 19.70; C177 5.12 4.04 19.31; C178 4.72 3.86 17.95; C179 4.27 3.39 20.27; H180 5.72 5.54 20.75; H181 6.09 5.96 19.00; H182 4.34 2.88 17.65; H183 5.18 4.48 17.19; H184 3.86 2.42 20.02; H185 4.46 3.55 21.33; C186 3.96 7.13 18.14; O187 4.69 7.34 17.27; C188 2.63 5.87 20.83; O189 2.29 6.32 21.83; C190 1.76 4.04 18.85; O191 0.87 3.34 18.62"}, "notes_on_the_results": {"doubts": ["Its saddle wasn't followed down to the reactants and the products."]}}], "not_searched": ["The clean face's reaction Ru(tmm)(CO)₃ → RuC₇H₆O₃*, with new covalent bonds wasn't searched here."], "rates": {"celsius": [150, 250, 350], "gas_pressure_Pa": 10, "log10_collisions_with_a_site_per_second": [4.2, 4.2, 4.1], "the_whole_molecule": {"vibrations": "estimated", "entropy_of_adsorption_J_per_mol_K_at_250_C_and_1_bar": -184, "desorption": {"log10_prefactor_per_second_at_250_C": 17.6, "arrhenius_activation_energy_eV_at_250_C": {"r²SCAN+rVV10": 0.72, "rev-vdW-DF2": 0.52, "optB88-vdW": 0.84, "HSE06-D3(BJ)": 0.79, "ωB97M-V": 0.9}, "log10_rate_constant_per_second": {"r²SCAN+rVV10": [9.0, 10.6, 11.7], "rev-vdW-DF2": [11.4, 12.6, "at once"], "optB88-vdW": [7.6, 9.5, 10.8], "HSE06-D3(BJ)": [8.2, 10.0, 11.2], "ωB97M-V": [6.8, 8.9, 10.3], "spread": [4.6, 3.7, null]}}, "log10_share_of_sites_taken_if_it_did_not_react": {"r²SCAN+rVV10": [-4.7, -6.5, -7.6], "rev-vdW-DF2": [-7.2, -8.4, -9.2], "optB88-vdW": [-3.3, -5.3, -6.6], "HSE06-D3(BJ)": [-3.9, -5.8, -7.0], "ωB97M-V": [-2.6, -4.7, -6.1], "spread": [4.6, 3.7, 3.1]}}, "reactions": [{"equation": "O–H* + Ru(tmm)(CO)₃ → O–Ru(CO)₃(tmm·H)*"}, {"equation": "Ru(tmm)(CO)₃ → Ru(tmm)(CO)₂* + CO"}, {"equation": "[C₄H₉S]* + Ru(tmm)(CO)₃ → [C₄H₉S]Ru(tmm)(CO)₂* + CO, where the inhibitor's group is in square brackets", "vibrations": "calculated and estimated", "over_its_transition_state_from_the_bound_molecule": {"log10_prefactor_per_second_at_250_C": 13.0, "arrhenius_activation_energy_eV_at_250_C": {"r²SCAN+rVV10": 1.73, "rev-vdW-DF2": 1.69, "optB88-vdW": 1.64, "HSE06-D3(BJ)": 1.85, "ωB97M-V": 1.81}, "log10_rate_constant_per_second": {"r²SCAN+rVV10": [-7.6, -3.7, -1.0], "rev-vdW-DF2": [-7.1, -3.3, -0.7], "optB88-vdW": [-6.6, -2.8, -0.3], "HSE06-D3(BJ)": [-9.0, -4.8, -2.0], "ωB97M-V": [-8.6, -4.5, -1.7], "spread": [2.4, 2.0, 1.7]}}, "log10_reverse_rate_constant_per_second": {"r²SCAN+rVV10": [4.8, 6.5, 7.6], "rev-vdW-DF2": [5.8, 7.3, 8.3], "optB88-vdW": [5.6, 7.1, 8.1], "HSE06-D3(BJ)": [3.3, 5.2, 6.5], "ωB97M-V": [1.8, 4.0, 5.5], "spread": [4.0, 3.3, 2.8]}, "desorption_of_its_by_product": "at once", "log10_chance_that_a_colliding_molecule_reacts_before_it_leaves": {"r²SCAN+rVV10": [-16.6, -14.3, -12.7], "rev-vdW-DF2": [-18.5, -15.9, -14.1], "optB88-vdW": [-14.1, -12.3, -11.1], "HSE06-D3(BJ)": [-17.2, -14.8, -13.1], "ωB97M-V": [-15.4, -13.4, -11.9], "spread": [4.4, 3.6, 3.0]}, "log10_rate_per_site_per_second_if_it_were_the_only_reaction": {"r²SCAN+rVV10": [-12.4, -10.2, -8.6], "rev-vdW-DF2": [-14.3, -11.7, -9.9], "optB88-vdW": [-9.9, -8.1, -6.9], "HSE06-D3(BJ)": [-13.0, -10.6, -9.0], "ωB97M-V": [-11.2, -9.2, -7.8], "spread": [4.4, 3.6, 3.0]}}]}}, "on_the_layer_with_one_molecule_missing": {"the_layer_alone": {"room_above_the_roomiest_site_Å": 3.4, "gap_eV": {"r²SCAN+rVV10": 3.26, "HSE06-D3(BJ)": 4.08}, "band_edges_from_the_vacuum_eV": {"r²SCAN+rVV10": {"highest_filled": -5.57, "lowest_empty": -2.31}, "HSE06-D3(BJ)": {"highest_filled": -6.02, "lowest_empty": -1.94}}, "dipole_e_Å": -0.15}, "binding": {"value": {"quantity": "adsorption energy of the whole precursor, which is negative where it binds", "eV": {"r²SCAN+rVV10": -0.96, "HSE06-D3(BJ)": -1.04, "optB88-vdW": -1.14, "rev-vdW-DF2": -0.82, "ωB97M-V": -1.06}, "agreement": "The slab's 5 methods with dispersion agree on the sign, and span 0.32 eV, or 33% of r²SCAN+rVV10's value."}, "held_by": "bonding of its O to the face's Zr", "shortest_distances_Å": {"its O to the face's Zr": 2.49}, "height_of_its_Ru_above_the_undisturbed_layer's_highest_heavy_atom_Å": -0.5, "bader_charge_of_the_bound_molecule_e": -0.02}, "reactions": [{"sort": "addition of the face's O–H to its tmm ligand and its Ru", "equation": "O–H* + Ru(tmm)(CO)₃ → O–Ru(CO)₃(tmm·H)*"}, {"sort": "loss of its CO to the gas", "equation": "Ru(tmm)(CO)₃ → Ru(tmm)(CO)₂* + CO"}, {"sort": "an attack at a lone pair of the inhibitor's S", "equation": "[C₄H₉S]* + Ru(tmm)(CO)₃ → [C₄H₉S]Ru(tmm)(CO)₂* + CO", "outcome": "DFT converged a saddle. On the way in between the inhibitors, the potential found no hump that lay above both its own top of the reaction and a level 1.1 eV under the gas.", "doubts": ["Some of these results are doubtful; see the notes after them."], "values": [{"quantity": "energy of the saddle, from the layer and the gas apart", "eV": {"r²SCAN+rVV10": 0.63, "HSE06-D3(BJ)": 0.68, "optB88-vdW": 0.41, "rev-vdW-DF2": 0.82, "ωB97M-V": 0.56}, "agreement": "The slab's 5 methods with dispersion agree on the sign, and span 0.41 eV, or 65% of r²SCAN+rVV10's value."}, {"quantity": "barrier, from the bound precursor to the saddle", "eV": {"r²SCAN+rVV10": 1.59, "HSE06-D3(BJ)": 1.72, "optB88-vdW": 1.55, "rev-vdW-DF2": 1.64, "ωB97M-V": 1.62}, "agreement": "The slab's 5 methods with dispersion span 0.17 eV, or 11% of r²SCAN+rVV10's value."}, {"quantity": "reaction energy with all the products on the surface, from the layer and the gas apart", "eV": {"r²SCAN+rVV10": -0.16, "HSE06-D3(BJ)": -0.26, "optB88-vdW": -0.32, "rev-vdW-DF2": 0.05, "ωB97M-V": -0.4}, "agreement": "The slab's 5 methods with dispersion disagree on the sign, and span 0.45 eV, or 281% of r²SCAN+rVV10's value."}, {"quantity": "reaction energy with its last product in the gas, from the layer and the gas apart", "eV": {"r²SCAN+rVV10": -0.03, "HSE06-D3(BJ)": -0.11, "optB88-vdW": -0.15, "rev-vdW-DF2": 0.17, "ωB97M-V": -0.27}, "agreement": "The slab's 5 methods with dispersion disagree on the sign, and span 0.44 eV."}], "states": [{"state": "the reaction's top", "energy_eV": 0.63, "lengths_Å": {"Ru163–S153": 3.13, "Ru163–C174": 2.51}, "height_of_its_Ru_above_the_undisturbed_layer's_highest_heavy_atom_Å": -1.4, "bonded_neighbours_Å": {"S153": "C152 1.82, Zr99 2.61", "Ru163": "C176 1.86, C178 1.87, C165 2.09, C167 2.14, C166 2.27, C164 2.34, C174 2.51", "C174": "O175 1.14, Ru163 2.51"}, "bader_charges_e": {"S153": -0.52, "Ru163": 0.89, "C174": 1.06}, "gap_eV": {"r²SCAN+rVV10": 2.09, "HSE06-D3(BJ)": 2.89}, "dipole_e_Å": 0.07}, {"state": "the products on the surface", "energy_eV": -0.16, "lengths_Å": {"Ru163–S153": 2.49, "Ru163–C174": 6.41}, "height_of_its_Ru_above_the_undisturbed_layer's_highest_heavy_atom_Å": -1.6, "bonded_neighbours_Å": {"S153": "C152 1.84, Ru163 2.49, Zr99 2.70", "Ru163": "C176 1.84, C178 1.85, C165 2.09, C167 2.20, C164 2.26, C166 2.29, S153 2.49", "C174": "O175 1.13"}, "bader_charges_e": {"S153": -0.54, "Ru163": 0.89, "C174": 1.21}, "gap_eV": {"r²SCAN+rVV10": 3.07, "HSE06-D3(BJ)": 3.91}, "dipole_e_Å": -0.12}, {"state": "the surface without what leaves", "energy_eV": -0.03, "lengths_Å": {"Ru163–S153": 2.48}, "height_of_its_Ru_above_the_undisturbed_layer's_highest_heavy_atom_Å": -1.6, "bonded_neighbours_Å": {"S153": "C152 1.84, Ru163 2.48, Zr99 2.70", "Ru163": "C176 1.84, C178 1.85, C165 2.09, C167 2.20, C164 2.27, C166 2.28, S153 2.48"}, "bader_charges_e": {"S153": -0.54, "Ru163": 0.89}, "gap_eV": {"r²SCAN+rVV10": 3.07, "HSE06-D3(BJ)": 3.91}, "dipole_e_Å": -0.11}], "positions_Å": {"the reaction's top": "Zr99 2.05 5.78 14.30; Zr101 4.58 3.33 14.47; Zr104 5.08 7.29 14.75; C152 0.31 7.21 17.20; S153 1.95 6.54 16.79; Ru163 3.67 5.08 18.96; C164 3.03 3.64 20.69; C165 3.63 4.88 21.04; C166 2.89 6.07 20.84; C167 5.01 4.99 20.63; H168 3.64 2.74 20.71; H169 1.97 3.51 20.82; H170 3.36 7.02 21.05; H171 1.81 6.04 20.94; H172 5.53 5.93 20.81; H173 5.64 4.11 20.64; C174 1.40 4.19 18.38; O175 0.36 4.35 18.83; C176 4.45 3.89 17.76; O177 4.93 3.19 16.97; C178 4.42 6.52 18.04; O179 4.97 7.35 17.43"}, "notes_on_the_results": {"doubts": ["Its saddle wasn't followed down to the reactants and the products."]}}], "not_searched": ["The clean face's reaction Ru(tmm)(CO)₃ → RuC₇H₆O₃*, with new covalent bonds wasn't searched here."], "rates": {"celsius": [150, 250, 350], "gas_pressure_Pa": 10, "log10_collisions_with_a_site_per_second": [4.2, 4.2, 4.1], "the_whole_molecule": {"vibrations": "estimated", "entropy_of_adsorption_J_per_mol_K_at_250_C_and_1_bar": -170, "desorption": {"log10_prefactor_per_second_at_250_C": 16.8, "arrhenius_activation_energy_eV_at_250_C": {"r²SCAN+rVV10": 0.86, "rev-vdW-DF2": 0.72, "optB88-vdW": 1.04, "HSE06-D3(BJ)": 0.94, "ωB97M-V": 0.96}, "log10_rate_constant_per_second": {"r²SCAN+rVV10": [6.5, 8.5, 9.8], "rev-vdW-DF2": [8.2, 9.9, 11.0], "optB88-vdW": [4.5, 6.8, 8.4], "HSE06-D3(BJ)": [5.6, 7.7, 9.2], "ωB97M-V": [5.4, 7.6, 9.1], "spread": [3.7, 3.1, 2.6]}}, "log10_share_of_sites_taken_if_it_did_not_react": {"r²SCAN+rVV10": [-2.3, -4.4, -5.7], "rev-vdW-DF2": [-4.0, -5.7, -6.8], "optB88-vdW": [-0.4, -2.7, -4.3], "HSE06-D3(BJ)": [-1.4, -3.6, -5.0], "ωB97M-V": [-1.2, -3.4, -4.9], "spread": [3.6, 3.0, 2.5]}}, "reactions": [{"equation": "O–H* + Ru(tmm)(CO)₃ → O–Ru(CO)₃(tmm·H)*"}, {"equation": "Ru(tmm)(CO)₃ → Ru(tmm)(CO)₂* + CO"}, {"equation": "[C₄H₉S]* + Ru(tmm)(CO)₃ → [C₄H₉S]Ru(tmm)(CO)₂* + CO, where the inhibitor's group is in square brackets", "vibrations": "calculated and estimated", "over_its_transition_state_from_the_bound_molecule": {"log10_prefactor_per_second_at_250_C": 11.9, "arrhenius_activation_energy_eV_at_250_C": {"r²SCAN+rVV10": 1.57, "rev-vdW-DF2": 1.62, "optB88-vdW": 1.53, "HSE06-D3(BJ)": 1.7, "ωB97M-V": 1.6}, "log10_rate_constant_per_second": {"r²SCAN+rVV10": [-6.9, -3.3, -0.9], "rev-vdW-DF2": [-7.5, -3.8, -1.3], "optB88-vdW": [-6.4, -2.9, -0.5], "HSE06-D3(BJ)": [-8.4, -4.6, -1.9], "ωB97M-V": [-7.2, -3.6, -1.1], "spread": [2.0, 1.7, 1.4]}}, "log10_reverse_rate_constant_per_second": {"r²SCAN+rVV10": [3.0, 4.7, 5.9], "rev-vdW-DF2": [3.2, 4.9, 6.1], "optB88-vdW": [3.6, 5.2, 6.3], "HSE06-D3(BJ)": [1.2, 3.3, 4.7], "ωB97M-V": [0.8, 3.0, 4.5], "spread": [2.8, 2.2, 1.8]}, "desorption_of_its_by_product": "at once", "log10_chance_that_a_colliding_molecule_reacts_before_it_leaves": {"r²SCAN+rVV10": [-13.4, -11.8, -10.7], "rev-vdW-DF2": [-15.7, -13.7, -12.2], "optB88-vdW": [-10.8, -9.7, -9.0], "HSE06-D3(BJ)": [-14.0, -12.3, -11.1], "ωB97M-V": [-12.6, -11.2, -10.2], "spread": [4.9, 4.0, 3.2]}, "log10_rate_per_site_per_second_if_it_were_the_only_reaction": {"r²SCAN+rVV10": [-9.2, -7.6, -6.6], "rev-vdW-DF2": [-11.5, -9.5, -8.1], "optB88-vdW": [-6.8, -5.6, -4.8], "HSE06-D3(BJ)": [-9.8, -8.1, -7.0], "ωB97M-V": [-8.4, -7.0, -6.0], "spread": [4.7, 3.9, 3.3]}}]}}, "notes_on_the_results": {"doubts": ["Every OH bridges two Zr, whereas half of those on the like face of HfO₂ are terminal, so the two differ in their sites as well as their cation."]}, "run_times": ["annealing of the layer with the learned potential PET-MAD and D3(BJ), 2 runs (162 to 174 atoms): 371 to 385 s each on 16 vCPUs (Intel Xeon).", "search for the precursor's poses on the layer with the learned potential PET-MAD and D3(BJ), 2 runs (179 to 191 atoms): 758 to 810 s each on 16 vCPUs (AMD EPYC).", "search for the precursor's reaction in the layer with the learned potential PET-MAD and D3(BJ), 6 runs (179 to 191 atoms): 2,182 to 4,156 s each on 16 vCPUs (AMD EPYC).", "r²SCAN+rVV10 relaxation of a molecule in the DFT code, with the learned potential PET-MAD choosing the steps, 2 runs (2 to 17 atoms): 14 to 42 s each on 8 vCPUs (AMD EPYC).", "r²SCAN+rVV10 single point of a molecule in the DFT code, with a search for lower electronic states, 2 runs (2 to 17 atoms): 18 to 45 s each on 8 vCPUs (AMD EPYC).", "r²SCAN+rVV10 relaxation, with the learned potential PET-MAD choosing the steps, 25 runs (162 to 191 atoms): 40 to 1,053 s each on 16 vCPUs (AMD EPYC, Intel Xeon).", "anneals by molecular dynamics, and relaxations with a learned potential, and not DFT, 10 runs (179 to 191 atoms): 68 to 179 s each on one shared H100.", "r²SCAN+rVV10 single point, with a search for lower electronic states, 22 runs (162 to 191 atoms): 92 to 1,454 s each on 16 vCPUs (AMD EPYC, Intel Xeon).", "r²SCAN+rVV10 search for a saddle in the DFT code, with the learned potential PET-MAD choosing the steps, 10 runs (179 to 191 atoms): 122 to 731 s each on 16 vCPUs (AMD EPYC, Intel Xeon).", "rev-vdW-DF2 single point, with a search for lower electronic states, 3 runs (162 to 174 atoms): 86 to 137 s each on 16 vCPUs (AMD EPYC, Intel Xeon).", "optB88-vdW single point, with a search for lower electronic states, 3 runs (162 to 174 atoms): 60 to 119 s each on 16 vCPUs (AMD EPYC, Intel Xeon).", "HSE06-D3(BJ) single point, with a search for lower electronic states, 2 runs (162 to 174 atoms): 25 to 26 s each on one H200.", "ωB97M-V single point, with a search for lower electronic states, 2 runs (162 to 174 atoms): 54 to 57 s each on one H200.", "rev-vdW-DF2 single point of a molecule in the DFT code, with a search for lower electronic states, 2 runs (2 to 17 atoms): 12 to 36 s each on 8 vCPUs (AMD EPYC).", "optB88-vdW single point of a molecule in the DFT code, with a search for lower electronic states, 2 runs (2 to 17 atoms): 10 to 38 s each on 8 vCPUs (AMD EPYC).", "HSE06-D3(BJ) single point of a molecule in the DFT code, with a search for lower electronic states (17 atoms): 16 s on one H200.", "ωB97M-V single point of a molecule in the DFT code, with a search for lower electronic states (17 atoms): 24 s on one H200.", "HSE06-D3(BJ) single point of a molecule in the DFT code, with a search for lower electronic states (2 atoms): 11 s on 8 vCPUs (AMD EPYC).", "ωB97M-V single point of a molecule in the DFT code, with a search for lower electronic states (2 atoms): 28 s on 8 vCPUs (AMD EPYC).", "rev-vdW-DF2 single points on 9 structures in the DFT code, with a search for lower electronic states, 2 runs (179 to 191 atoms): 2,066 to 2,333 s each on 16 vCPUs (Intel Xeon).", "optB88-vdW single points on 9 structures in the DFT code, with a search for lower electronic states, 2 runs (179 to 191 atoms): 507 to 633 s each on 16 vCPUs (AMD EPYC).", "HSE06-D3(BJ) single points on 9 structures in the DFT code, with a search for lower electronic states (191 atoms): 6,779 s on 16 vCPUs (AMD EPYC).", "ωB97M-V single points on 9 structures in the DFT code, with a search for lower electronic states, 2 runs (179 to 191 atoms): 15,644 to 54,768 s each on 16 vCPUs (AMD EPYC, Intel Xeon).", "r²SCAN+rVV10 force constants by finite differences in the DFT code, 6 runs (162 to 191 atoms): 82 to 2,775 s each on 16 vCPUs (AMD EPYC, Intel Xeon).", "r²SCAN+rVV10 force constants by finite differences in the DFT code (17 atoms): 810 s on 8 vCPUs (AMD EPYC).", "r²SCAN+rVV10 held relaxation, with the learned potential PET-MAD choosing the steps (179 atoms): 1,254 s on 16 vCPUs (Intel Xeon).", "HSE06-D3(BJ) single point, with a search for lower electronic states (162 atoms): 693 s on 16 vCPUs (Intel Xeon).", "ωB97M-V single point, with a search for lower electronic states (162 atoms): 3,425 s on 16 vCPUs (Intel Xeon).", "HSE06-D3(BJ) single points on 9 structures in the DFT code, with a search for lower electronic states (179 atoms): 194 s on one H100."]}